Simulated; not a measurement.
{"formula": "SrSnO3", "space_group": "Cmcm", "property": "orbital make-up of the electronic states", "method": {"name": "r²SCAN, with Löwdin's projections of the states", "program": "our DFT code", "known_error": "In our tests on 61 crystals, our DFT code and VASP agreed within 0.05 eV on a centre and 1 point on a share nine times in ten, but another choice of orbitals often changes a share by 10 to 60% of itself, and typically moves a centre by 0.1 eV, or by 0.3 for an early metal's d and 0.7 for a metal's p."}, "notes": ["Our DFT code projects the states on free atoms' orbitals, made orthogonal by Löwdin's method, and our own script averages over energy, so counts and shares are approximate.", "A shell's centre is the mean energy of the middle 80% of its filled states, over all its element's atoms, and its marks are the means around their 10% and 90% points. Its count includes its share of the bonds, so a formally empty shell has one too.", "What a shell has below the lowest energy that is counted, as in the 2s bands of N, O and F, is left out, so its count can be short.", "Energies are from the valence-band top, and states are counted down to −12 eV, or −17 for Sn 5s. A shell may have gaps between its marks, so its centre is a mean and needn't be a level. Weight in a distant band can pull a mark far out, and the centre too.", "The shares of the highest filled and the lowest empty state are means over any states that are degenerate with them. Those within 0.3 eV can differ, since a flatter band nearby can outweigh that state.", "The empty d shell of Sr is projected on for the shares, and not for the counts.", "The d shell of Sr is wide enough to take in part of the neighbours' states, so its weight in the filled states can be too high.", "These states are calculated without spin–orbit coupling, which would split Sn 5p.", "The remaining notes are on the crystal's structure and ground state.", "The gap in r²SCAN is typically 20 to 30% too narrow, by our tests."], "caution": "Some of these results are doubtful; see the notes after them.", "values": {"filled_shells": {"Sn 5s": {"electrons_per_atom": 0.7, "centre_eV": -5.83, "lower_mark_eV": -8.3, "upper_mark_eV": -4.4}, "Sn 5p": {"electrons_per_atom": 0.9, "centre_eV": -3.12, "lower_mark_eV": -4.2, "upper_mark_eV": -1.9}, "O 2p": {"electrons_per_atom": 5.1, "centre_eV": -1.51, "lower_mark_eV": -4.2, "upper_mark_eV": -0.2}}, "shares_within_0.3_eV_of_the_valence_band_top_percent": {"O 2p": 96, "Sr 4d": 2, "the rest": 2}, "shares_within_0.3_eV_of_the_conduction_band_bottom_percent": {"Sn 5s": 31, "O 2p": 17, "Sr 4d": 3, "the rest": 48}, "shares_of_the_highest_filled_state_percent": {"O 2p": 97, "Sr 4d": 1, "the rest": 2}, "shares_of_the_lowest_empty_state_percent": {"Sn 5s": 31, "O 2p": 14, "Sr 4d": 3, "the rest": 53}}, "structure": {"cell": {"a": 3.187, "b": 10.78, "c": 7.706}, "sites": [["Sr", "4c", 0, 0.2562, 0.25], ["Sn", "4a", 0, 0, 0], ["O", "4c", 0, 0.9337, 0.25], ["O", "8f", 0, 0.3748, 0.5489]], "relaxed_in": "r²SCAN", "starting_structure": "a calculated one from the Alexandria database"}, "ground_state": {"method": "r²SCAN", "program": "our DFT code", "energy_above_hull_meV_per_atom": 68, "magnetic_order": "none"}, "notes_on_the_results": {"notes": ["The rest of the states lies in shells that aren't named, such as most elements' outer s, or in no orbital, as between the atoms. At the conduction-band bottom it is so large that the named shells are a poor description. Most metals' empty p shells aren't projected on, so their neighbours' counts and shares take in part of that weight.", "The remaining notes are on the crystal's structure and ground state.", "The crystal lies 68 meV per atom above another structure of this formula, a measured one (COD 9014162) in space group Pnma."]}, "run_times": {"this_property": ["Our DFT code, r²SCAN single point with density of states, 2 runs (10 atoms, 256 k-points, 2,592-point k-mesh for the density of states): 19 to 20 s each on 16 vCPUs (AMD EPYC).", "Of these, the runs added for the analysis of the shells (methods run: r²SCAN) used 5.1 vCPU-minutes.", "Of these, the runs added for the analysis of the band edges (methods run: r²SCAN) used 5.3 vCPU-minutes.", "A calculation may also rest on runs that weren't added for it."]}}